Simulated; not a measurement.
{"formula": "HfCoBC", "space_group": "P4/nmm", "property": "relaxed structure and formation energy", "method": {"name": "r²SCAN", "program": "dft", "known_error": "On magnetic metals in our tests, it missed measured formation enthalpies by 0.08 eV per atom and volumes by 2% on average. Its competing phases and elements may have used any of our builds. Put on one zero, their energies agreed within 0.13 meV per atom in nine of ten, but about one magnetic run in fifty ended in another state."}, "notes": ["A learned potential took the relaxation's first steps, and DFT finished it. No distortion of lower symmetry was looked for, except any that an order of spins or orbitals brings, so the crystal may be unstable against one.", "The values with spin–orbit coupling rest on a further run, with no atom moved and the spins started along c. All the others leave it out.", "The hull is built from a list of measured and predicted phases of these elements, in the same method. Most of those were relaxed by a learned potential and then loosely by DFT, which in a few left the potential's cell as it was.", "In our tests the cohesive energies of 22 transition metals missed by 0.4 eV per atom on average, and a compound carries its elements' errors in proportion.", "The states at the Fermi level are averaged over about 0.1 eV.", "Our list of phases has no other structure of this formula, so none was compared.", "r²SCAN puts the magnetic metals Cr, Fe and Co too low in energy beside many of their compounds, so one that has been made can seem unstable, most of all where that element is among its competing phases. In our tests, the formation energies of CoSb, Co₂P, Zr₂Co, HfCo₂, FeGe, FeSi and Cr₃Si lay about 0.1 to 0.2 eV per atom above measured ones, but those of Pt's alloys with Cr or Fe (CrPt₃, FePt, FePt₃ and Fe₃Pt) lay about as far below."], "caution": "Some of these results are doubtful; see the notes after them.", "values": {"formation_energy_eV_per_atom": -0.628, "energy_above_hull_meV_per_atom": 58, "cohesive_energy_eV_per_atom": 6.85, "band_gap_eV": 0.0, "states_at_fermi_level_per_eV_per_atom": 0.23, "unenhanced_sommerfeld_coefficient_mJ_per_K2_per_mol_of_atoms": 0.55, "density_g_per_cm3": 10.48, "volume_Å3_per_atom": 10.31, "magnetic_order": "ferromagnetic", "kind_of_order_is_decided_in_this_method": false, "net_moment_μB_per_formula_unit": 0.1, "formation_energy_with_spin_orbit_eV_per_atom": -0.626, "band_gap_with_spin_orbit_eV": 0.0, "states_at_fermi_level_with_spin_orbit_per_eV_per_atom": 0.24, "dimensions_of_bonding": 3, "is_polar": false, "nearest_neighbours_Å": {"B–C": 1.56, "Co–B": 2.02, "Hf–C": 2.19}, "neighbours": {"Hf": "5 C (1 at 2.19 and 4 at 2.37 Å), 4 B at 2.74 Å, 4 Co at 3.02 Å and 8 Hf at 3.34 Å", "Co": "4 B at 2.02 Å, 4 Co at 2.36 Å and 4 Hf at 3.02 Å [CoB₄ tetrahedron]", "B": "1 C at 1.56 Å and 4 Co at 2.02 Å", "C": "1 B at 1.56 Å and 5 Hf (1 at 2.19 and 4 at 2.37 Å)"}, "lowest_mixture_of_other_formulas": [{"formula": "CoB", "space_group": "Pnma", "share_of_atoms": 0.5, "formation_energy_eV_per_atom": -0.287, "structure_is_from": "the Materials Project"}, {"formula": "HfC", "space_group": "Fm-3m", "share_of_atoms": 0.5, "formation_energy_eV_per_atom": -1.086, "structure_is_from": "the Materials Project"}], "energy_above_that_mixture_meV_per_atom": 58}, "structure": {"origin_choice": 2, "cell": {"a": 3.336, "c": 7.407}, "sites": [["Hf", "2c", 0.25, 0.25, 0.3406], ["Co", "2a", 0.75, 0.25, 0], ["B", "2c", 0.25, 0.25, 0.8473], ["C", "2c", 0.25, 0.25, 0.6367]], "relaxed_in": "r²SCAN", "before_relaxation": {"source": "a calculated one from the Alexandria database", "space_group": "P4/nmm", "origin_choice": 2, "cell": {"a": 3.353, "c": 7.432}, "sites": [["Hf", "2c", 0.25, 0.25, 0.341], ["Co", "2a", 0.75, 0.25, 0], ["B", "2c", 0.25, 0.25, 0.8457], ["C", "2c", 0.25, 0.25, 0.6361]]}}, "notes_on_the_results": {"notes": ["Through its 5 C, Hf shares edges with 8 Hf, and corners with 4 Hf (Hf–C–Hf 172°). That count leaves out Co and B.", "The formation energy is relative to hcp Hf, ferromagnetic fcc Co (lower in r²SCAN than its usual form), α-rhombohedral B and graphite.", "The magnetic order is undecided, since the lowest states are too close to rank with confidence. DFT often gives a metal weak moments that the real one lacks, so this one's may not be real.", "Its electrons could fill whole bands, but these overlap the next by at least 0.72 eV."]}, "run_times": {"relaxation_and_ground_state": ["The learned potential PET-OMat, first guess at the structure, which DFT may not use (8 atoms): 7 s on 4 vCPUs (Intel Xeon).", "r²SCAN single point, 8 runs: from 8 s (8 atoms, 100 k-points, spin-polarised) to 44 s (16 atoms, 288 k-points, spin-polarised, light settings) on 4 vCPUs (AMD EPYC), summing to 2.7 min.", "r²SCAN single point, 4 runs (16 atoms, 288 k-points, spin-polarised, light settings): 20 to 24 s each on 16 vCPUs (AMD EPYC), summing to 89 s.", "r²SCAN relaxation (8 atoms, 486 k-points, spin-polarised, 5 steps): 9 s on 16 vCPUs (AMD EPYC).", "r²SCAN single point with band energies (8 atoms, 1,152 k-points, bands at 228 k-points, spin-polarised): 15 s on 16 vCPUs (AMD EPYC).", "r²SCAN single point with density of states (8 atoms, 216 k-points, 1,728-point k-mesh for the density of states, spin-polarised): 19 s on 4 vCPUs (AMD EPYC).", "r²SCAN+SOC single point with density of states (8 atoms, 216 k-points, 1,728-point k-mesh for the density of states): 21 s on 16 vCPUs (AMD EPYC).", "Together these used 48 vCPU-minutes."]}}